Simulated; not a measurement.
{"formula": "NiPdF2", "space_group": "R-3m", "property": "magnetic moments under pressure", "method": {"name": "r²SCAN+U+rVV10 (U = 2.4 eV on Ni), from cells of slightly less and more volume with the shape and atoms relaxed, at 0 K", "program": "dft", "known_error": "In our tests of r²SCAN on three strongly magnetic metals, the net moment's fall with pressure was within 12% of the measured one in two of them, but three times too small in YFe₂, and in 29 crystals whose d ln m/d ln V was 1 or more, another meta-GGA found no magnetic order in half, and typically differed by a factor of two in the rest."}, "notes": ["The remaining notes are on the crystal's structure and ground state.", "r²SCAN+U+rVV10 can choose the wrong magnetic order, or give one to a crystal that really has none."], "caution": "Some of these results are doubtful; see the notes after them.", "values": {"log_moment_slope_with_log_volume": null, "hydrostatic_bulk_modulus_GPa": null}, "structure": {"cell": {"a": 2.869, "c": 23.519}, "sites": [["Ni", "3a", 0, 0, 0], ["Pd", "3b", 0, 0, 0.5], ["F", "6c", 0, 0, 0.3793]], "relaxed_in": "r²SCAN+U+rVV10 (U = 2.4 eV on Ni)", "starting_structure": "a calculated one from the Alexandria database"}, "ground_state": {"method": "r²SCAN+U+rVV10", "program": "dft", "energy_above_hull_meV_per_atom": 533, "magnetic_order": "antiferromagnetic", "kind_of_order_is_decided_in_this_method": false}, "notes_on_the_results": {"notes": ["The moments end in another state, even with no strain, so the numbers that follow may be far off, and don't count as results. With 2% less and more volume (steps of 0.02 in ln V), and the shape and atoms relaxed, in the same magnetic order, the pressure changes by +0.76 and −0.56 GPa, which is a bulk modulus of 32.9 GPa. Each 1% of volume changes a by 0.08% and c by 0.85%. The integral of the spin density's size, which is 0.51 μB per atom, changes by −0.15% when squeezed and by +4.00% when stretched. Those make no single slope, as where the spin state changes. The squeezed side alone gives a d ln m/d ln V of 0.07 and the stretched side 2.00, and neither counts as a result.", "Its elastic constants didn't settle whether the structure is mechanically stable, and these results are for it with its symmetry kept.", "The remaining notes are on the crystal's structure and ground state.", "The crystal's strongest bonds, judged by their lengths, formed layers before its relaxation, and now form a three-dimensional network.", "The magnetic order is undecided, since the lowest states are too close to rank with confidence.", "The crystal comes out as a metal with its U, which suits insulators: a U favours moments, and an order of charges or orbitals that would open a gap can be missed."]}, "run_times": {"this_property": ["r²SCAN+U+rVV10 relaxation in a fixed cell, 7 runs (8 atoms, 968 k-points, spin-polarised): from 19 s (1 step) to 33 s (6 steps) on 16 vCPUs (AMD EPYC), summing to 2.9 min."]}}